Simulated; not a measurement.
{"formula": "YbSiO3", "space_group": "Pm-3m", "property": "electric field gradients and quadrupole couplings", "method": {"name": "r²SCAN", "program": "dft", "known_error": "In our tests on 74 crystals, 83 quadrupole couplings of various elements lay typically 10% from the measured ones, and within 25% four times in five, though small ones can be far off."}, "notes": ["The gradients are for atoms at rest. Vzz is the tensor's principal value of largest size. A coupling is the size of eQVzz/h, for the isotope's tabulated quadrupole moment Q (Stone, IAEA, INDC(NDS)-0833, 2021).", "Spin–orbit coupling is left out, which can move the gradients at and beside Yb. In our tests it moved some heavy elements' by next to nothing, and Bi's in Bi₂Se₃ by over half.", "The remaining notes are on the crystal's structure and ground state.", "r²SCAN binds trivalent Yb too weakly, by about 0.6 eV for each Yb atom beyond its usual error, and divalent YbCl₂ by 0.4, in our tests against measurement."], "caution": "The crystal's structure or ground state is in some doubt; see the notes after the results.", "values": {"sites": {"Yb": {"Vzz_1e21_V_per_m2": 0.0}, "Si": {"Vzz_1e21_V_per_m2": 0.0}, "O": {"Vzz_1e21_V_per_m2": 10.1, "asymmetry": 0.0, "Vzz_axis": "along ⟨100⟩ (towards a neighbouring Si)", "isotope": "17O", "quadrupole_coupling_size_MHz": 6.27, "highest_NQR_line_MHz": 1.88}}}, "structure": {"cell": {"a": 3.605}, "sites": [["Yb", "1a", 0, 0, 0], ["Si", "1b", 0.5, 0.5, 0.5], ["O", "3c", 0, 0.5, 0.5]], "relaxed_in": "r²SCAN", "starting_structure": "a calculated one from the Open Quantum Materials Database"}, "ground_state": {"method": "r²SCAN", "program": "dft", "energy_above_hull_meV_per_atom": 254, "magnetic_order": "none"}, "notes_on_the_results": {"notes": ["Among the atoms of O, Vzz lies along 3 different directions.", "By Löwdin's projections, O's p orbital along the axis of Vzz holds 1.55 electrons, and the two across it 1.77 each on average. These counts move charge from anions to cations, so they compare only between sites with like neighbours, and to about 0.03 electron. In our tests such counts followed large changes of a gradient, but not always those of about 10%.", "The remaining notes are on the crystal's structure and ground state.", "Another structure of this formula, one built by analogy with a form of CaSiO₃, in space group P-1, lies 227 meV per atom below the crystal.", "r²SCAN puts ytterbium's filled 4f states too high, which often closes a gap. In that functional the crystal's electrons nearly fill whole bands, so the real one may well be a semiconductor.", "Spin–orbit coupling takes the ground state's density of states at the Fermi level from 0.21 to 0.00 per eV per atom."]}, "run_times": {"this_property": ["r²SCAN single point with electric field gradients, 2 runs (5 atoms): 14 s (4,000 k-points) and 20 s (8,788 k-points) on 4 vCPUs (Intel Xeon).", "r²SCAN single point (5 atoms, 2,048 k-points): 6 s on 4 vCPUs (Intel Xeon).", "Together these used 2.7 vCPU-minutes."]}}